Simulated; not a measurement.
{"formula": "TiMo2CoP4", "space_group": "P-3m1", "property": "Bader charges", "method": {"name": "r²SCAN, with Bader's analysis of the density", "program": "our DFT code", "known_error": "In our tests on over 100 crystals, our DFT code's and VASP's mean charges of an element differed by 0.01 e in the median, and by about 0.3 e at most, in perchlorates, where our DFT code's match a calculation with all the electrons."}, "notes": ["Sites are numbered by element in the order of the structure's list, and are given only where an element's atoms differ by 0.05 e or more.", "A Bader charge is not an oxidation state: in a salt it's usually smaller, and in an alloy it also counts how the atoms share the space.", "Our own script averages the atoms' charges, and gives any maximum of the density on a bond between two like atoms of a non-metal or metalloid to those atoms.", "Electrons between the atoms, as in an electride, count as an atom's unless the density has a maximum there.", "The remaining notes are on the crystal's structure and ground state.", "r²SCAN puts the magnetic metals Cr, Fe and Co too low in energy beside many of their compounds, so one that has been made can seem unstable, most of all where that element is among its competing phases."], "structure": {"cell": {"a": 3.278, "c": 11.986}, "sites": [["Ti", "1a", 0, 0, 0], ["Mo", "2c", 0, 0, 0.2691], ["Co", "1b", 0, 0, 0.5], ["P", "2d", "1/3", "2/3", 0.1363], ["P", "2d", "1/3", "2/3", 0.3992]], "relaxed_in": "r²SCAN", "starting_structure": "a calculated one from the Open Quantum Materials Database"}, "values": {"mean_charges_e": {"Ti": 1.42, "Mo": 0.86, "Co": 0.19, "P": -0.84}, "charges_of_unlike_sites_e": {"P1": -1.14, "P2": -0.53}, "mean_basin_volumes_Å3": {"Ti": 9.8, "Mo": 13.7, "Co": 9.5, "P": 16.2}}, "ground_state": {"method": "r²SCAN", "program": "our DFT code", "energy_above_hull_meV_per_atom": 41, "magnetic_order": "none"}, "run_times": {"this_property": ["Our DFT code, r²SCAN single point with Bader charges (8 atoms, 972 k-points): 31 s on 4 vCPUs (AMD EPYC)."]}}